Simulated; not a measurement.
{"formula": "C6H18F4O2P2Si", "space_group": "P2_1/c", "property": "electric field gradients and quadrupole couplings", "method": {"name": "r²SCAN+rVV10", "program": "dft", "known_error": "In our tests on 74 crystals, 83 quadrupole couplings of various elements lay typically 10% from the measured ones, and within 25% four times in five, though small ones can be far off."}, "notes": ["The gradients are for atoms at rest. Vzz is the tensor's principal value of largest size. A coupling is the size of eQVzz/h, for the isotope's tabulated quadrupole moment Q (Stone, IAEA, INDC(NDS)-0833, 2021). A site's number counts its element's sites in the structure's order.", "Our tests had no ²H. Where water or a CH₃, NH₃ or NH₄ group turns, a measured coupling is an average, and can be far smaller.", "The remaining notes are on the crystal's structure and ground state.", "In a crystal of molecules, the gap in r²SCAN+rVV10 was typically 35 to 45% narrower than by G₀W₀ in our tests."], "caution": "Some of these results are doubtful; see the notes after them.", "structure": {"cell": {"a": 6.138, "b": 9.343, "c": 11.269, "beta": 116.39}, "sites": [["H", "4e", 0.1587, 0.2128, 0.4212], ["H", "4e", 0.174, 0.0849, 0.6353], ["H", "4e", 0.1915, 0.707, 0.9117], ["H", "4e", 0.2803, 0.1993, 0.3047], ["H", "4e", 0.2838, 0.0472, 0.4004], ["H", "4e", 0.2788, 0.59, 0.1209], ["H", "4e", 0.2804, 0.681, 0.7809], ["H", "4e", 0.4516, 0.0181, 0.7627], ["H", "4e", 0.4625, 0.7118, 0.4227], ["Si", "2a", 0, 0, 0], ["C", "4e", 0.1818, 0.1426, 0.3502], ["C", "4e", 0.2684, 0.5107, 0.1895], ["C", "4e", 0.2783, 0.7452, 0.3554], ["P", "4e", 0.1115, 0.5898, 0.2736], ["O", "4e", 0.0981, 0.0202, 0.871], ["F", "4e", 0.1732, 0.1418, 0.0787], ["F", "4e", 0.2332, 0.6113, 0.5839]], "relaxed_in": "r²SCAN+rVV10", "starting_structure": "a measured one from the Crystallography Open Database"}, "values": {"sites": {"H1": {"Vzz_1e21_V_per_m2": 2.67, "asymmetry": 0.02, "isotope": "2H", "quadrupole_coupling_size_MHz": 0.184, "highest_NQR_line_MHz": 0.139}, "H2": {"Vzz_1e21_V_per_m2": 2.8, "asymmetry": 0.01, "isotope": "2H", "quadrupole_coupling_size_MHz": 0.193, "highest_NQR_line_MHz": 0.145}, "H3": {"Vzz_1e21_V_per_m2": 2.88, "asymmetry": 0.02, "isotope": "2H", "quadrupole_coupling_size_MHz": 0.199, "highest_NQR_line_MHz": 0.15}, "H4": {"Vzz_1e21_V_per_m2": 2.82, "asymmetry": 0.03, "isotope": "2H", "quadrupole_coupling_size_MHz": 0.195, "highest_NQR_line_MHz": 0.148}, "H5": {"Vzz_1e21_V_per_m2": 2.85, "asymmetry": 0.02, "isotope": "2H", "quadrupole_coupling_size_MHz": 0.197, "highest_NQR_line_MHz": 0.148}, "H6": {"Vzz_1e21_V_per_m2": 2.8, "asymmetry": 0.01, "isotope": "2H", "quadrupole_coupling_size_MHz": 0.194, "highest_NQR_line_MHz": 0.146}, "H7": {"Vzz_1e21_V_per_m2": 2.69, "asymmetry": 0.02, "isotope": "2H", "quadrupole_coupling_size_MHz": 0.186, "highest_NQR_line_MHz": 0.141}, "H8": {"Vzz_1e21_V_per_m2": 2.62, "asymmetry": 0.02, "isotope": "2H", "quadrupole_coupling_size_MHz": 0.181, "highest_NQR_line_MHz": 0.137}, "H9": {"Vzz_1e21_V_per_m2": 2.75, "asymmetry": 0.03, "isotope": "2H", "quadrupole_coupling_size_MHz": 0.19, "highest_NQR_line_MHz": 0.144}, "Si": {"Vzz_1e21_V_per_m2": 2.65, "asymmetry": 0.16}, "C1": {"Vzz_1e21_V_per_m2": 0.73, "asymmetry": 0.75}, "C2": {"Vzz_1e21_V_per_m2": -0.7, "asymmetry": 0.8}, "C3": {"Vzz_1e21_V_per_m2": 0.77, "asymmetry": 0.54}, "P": {"Vzz_1e21_V_per_m2": 4.11, "asymmetry": 0.21}, "O": {"Vzz_1e21_V_per_m2": 11.4, "asymmetry": 0.34, "Vzz_axis": "at 13° to its shortest bond (to P)", "isotope": "17O", "quadrupole_coupling_size_MHz": 7.03, "highest_NQR_line_MHz": 2.06}, "F1": {"Vzz_1e21_V_per_m2": 11.7, "asymmetry": 0.11}, "F2": {"Vzz_1e21_V_per_m2": 12.0, "asymmetry": 0.03}}}, "ground_state": {"method": "r²SCAN+rVV10", "program": "dft", "energy_above_hull_meV_per_atom": 0, "magnetic_order": "none"}, "notes_on_the_results": {"notes": ["By Löwdin's projections, O's p orbital along the axis of Vzz holds 1.49 electrons, and the two across it 1.80 each on average. These counts move charge from anions to cations, so they compare only between sites with like neighbours, and to about 0.03 electron. In our tests such counts followed large changes of a gradient, but not always those of about 10%.", "Where the asymmetry is near 1, Vzz's sign and axis say little.", "The remaining notes are on the crystal's structure and ground state.", "Its volume ends 6% smaller than in the measured structure from which it began. The calculation leaves out thermal and zero-point expansion."]}, "run_times": {"this_property": ["r²SCAN+rVV10 single point with electric field gradients (66 atoms, 72 k-points): 31 s on 16 vCPUs (Intel Xeon).", "r²SCAN+rVV10 single point (66 atoms, 72 k-points): 43 s on 16 vCPUs (Intel Xeon).", "Together these used 20 vCPU-minutes."]}}